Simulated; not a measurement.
{"formula": "Li3SbS3", "space_group": "Pna2_1", "property": "surface energy and band edges", "of": {"face": "(1 0 0)", "termination": "S, with Li at 0.19 Å beneath it as cut"}, "method": {"name": "r²SCAN on a slab, with HSE06 for the band edges that are marked so", "program": "dft", "known_error": "In our tests on ten faces, ionisation energies were on average 0.4 eV off in HSE06 and 0.8 in r²SCAN, and up to 1.1 and 1.7 too low (MgO), and seven faces' affinities 0.3 and 0.4 eV off on average, and up to 0.9 and 1.2; the surface energy is untested."}, "notes": ["The band edges are the crystal's own, and leave out the face's states in the gap.", "The cut breaks 11.6 Li–S (2.50 to 2.78 Å) bonds per nm², for the two new faces together.", "The slab is bare and stoichiometric. A learned potential (PET-OMat) chose its cut and starting positions, from which r²SCAN relaxed it, with its middle held. A reconstruction may have been missed.", "The values leave out spin–orbit coupling.", "The remaining notes are on the crystal's structure and ground state.", "The gap in r²SCAN is typically 20 to 30% too narrow, by our tests."], "caution": "The crystal's structure or ground state is in some doubt; see the notes after the results.", "structure": {"cell": {"a": 8.005, "b": 6.796, "c": 10.128}, "sites": [["Li", "4a", 0.06, 0.0436, 0], ["Li", "4a", 0.0888, 0.3458, 0.4585], ["Li", "4a", 0.2431, 0.3747, 0.1588], ["Sb", "4a", 0.2368, 0.3948, 0.7751], ["S", "4a", 0.0368, 0.1384, 0.2663], ["S", "4a", 0.1607, 0.696, 0.4583], ["S", "4a", 0.178, 0.7041, 0.0818]], "relaxed_in": "r²SCAN", "starting_structure": "a calculated one from the Materials Project", "slab": {"atoms": 84, "thickness_A": 24.0, "surface_cell": {"a": 6.8, "b": 10.13, "gamma": 90.0}}}, "values": {"surface_energy_J_per_m2": 0.28, "ionisation_energy_eV": 5.77, "electron_affinity_eV": 3.08, "ionisation_energy_hse06_eV": 6.08, "electron_affinity_hse06_eV": 2.94, "gap_at_face_eV": 2.45, "filled_surface_states_above_valence_top_eV": 0.24, "tensile_surface_stress_averaged_over_directions_N_per_m": -0.1, "outer_atoms_move_out_from_slab_middle_A": {"S": -0.03}}, "ground_state": {"method": "r²SCAN", "program": "dft", "energy_above_hull_meV_per_atom": 0, "magnetic_order": "none"}, "notes_on_the_results": {"notes": ["The remaining notes are on the crystal's structure and ground state.", "Learned potentials relaxed some other structures of this formula and put them higher, and DFT didn't calculate them, so one may still be lower."]}, "run_times": {"this_property": ["The learned potential PET-OMat, first guess at the structure, which DFT may not use (28 atoms): 9 s on 4 vCPUs (AMD EPYC).", "The learned potential PET-OMat, screening and relaxations of candidate slabs, 5 runs (at most 128 atoms): from 2.2 min (1 face) to 10 min (13 faces) on 16 vCPUs, summing to 23 min.", "r²SCAN relaxation in a fixed cell, 2 runs (6 k-points, cell with vacuum): 29 s (56 atoms, 5 steps) and 34 s (84 atoms, 4 steps) on 16 vCPUs (AMD EPYC).", "r²SCAN single point, 25 runs: from 13 s (56 atoms, 4 k-points, cell with vacuum) to 8.0 min (168 atoms, 32 k-points, cell with vacuum) on 16 vCPUs (AMD EPYC), summing to 41 min.", "r²SCAN single point, 5 runs (28 atoms): from 14 s (18 k-points) to 29 s (30 k-points) on 4 vCPUs (AMD EPYC), summing to 97 s.", "r²SCAN single point with band energies (84 atoms, 6 k-points, bands at 14 k-points, cell with vacuum): 57 s on 16 vCPUs (AMD EPYC).", "r²SCAN single point with band energies, 2 runs (28 atoms, bands at 1 k-point): 17 s (18 k-points) and 18 s (24 k-points) on 4 vCPUs (AMD EPYC).", "HSE06 single point with band energies (28 atoms, 24 k-points, bands at 4 k-points): 31 s on 32 vCPUs (AMD EPYC).", "HSE06 single point (56 atoms, 4 k-points, cell with vacuum): 60 s on 16 vCPUs (AMD EPYC).", "Together these used 18 vCPU-hours.", "These runs were for 9 cuts of its faces together."]}}